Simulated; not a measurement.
{"formula": "AuCOCl", "space_group": "Cmcm", "property": "band gap", "method": {"name": "HSE06, without phonons or spin–orbit coupling, but for the values that name the coupling", "program": "dft", "known_error": ""}, "notes": ["HSE06's band edges were sought on its k-mesh, at points where the ground state's bands lie at or near their edges, and where its own levels pointed to a narrower gap. So a place that symmetry doesn't fix is usually taken from those bands, and is only rough.", "The change that spin–orbit coupling makes to the gap is from HSE06 made self-consistent with it.", "Coordinates of k are in the reciprocal axes of the conventional cell."], "caution": "The crystal's structure or ground state is in some doubt; see the notes after the results.", "values": {"band_gap_eV": 3.25, "gap_type": "indirect", "valence_top_at": "Γ", "conduction_bottom_at": "near k = (0.5, 0.39, 0.46)", "least_direct_gap_eV": 3.8, "least_direct_gap_at": "Γ", "band_gap_with_spin_orbit_eV": 3.06, "least_direct_gap_with_spin_orbit_eV": 3.61}, "structure": {"cell": {"a": 3.813, "b": 16.18, "c": 5.269}, "sites": [["Au", "4c", 0, 0.237, 0.25], ["C", "4c", 0, 0.1192, 0.25], ["O", "4c", 0, 0.0495, 0.25], ["Cl", "4c", 0, 0.3773, 0.25]], "relaxed_in": "r²SCAN+rVV10", "starting_structure": "a calculated one from the Materials Project"}, "ground_state": {"method": "r²SCAN+rVV10", "program": "dft", "energy_above_hull_meV_per_atom": 147, "band_gap_eV": 2.65, "band_gap_with_spin_orbit_eV": 2.47, "magnetic_order": "none"}, "notes_on_the_results": {"notes": ["The remaining notes are on the crystal's structure and ground state.", "Learned potentials relaxed some other structures of this formula and put them higher, and DFT didn't calculate them, so one may still be lower."]}, "run_times": {"this_property": ["HSE06 single point with band energies, 2 runs (8 atoms): 10 s (36 k-points, bands at 2 k-points) and 17 s (72 k-points, bands at 3 k-points) on 16 vCPUs (AMD EPYC).", "HSE06+SOC single point with band energies (8 atoms, 36 k-points, bands at 2 k-points): 46 s on 16 vCPUs (AMD EPYC).", "Together these used 19 vCPU-minutes."]}}